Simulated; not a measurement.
{"formula": "Cu4HfTe4", "space_group": "I-42m", "property": "spin–orbit splittings at the band edges", "method": {"name": "r²SCAN with spin–orbit coupling", "program": "dft", "known_error": "In our tests on 11 semiconductors with no atom heavier than tellurium, r²SCAN's split-off energies were typically 5% under the measured ones (in Carrier and Wei, arXiv:cond-mat/0403409), while its gaps are usually too narrow, and its spin splittings have had only one test against measurement (Sakano et al., arXiv:1205.3005)."}, "notes": ["The bands, and so the gap, were made self-consistent with spin–orbit coupling, with no atom moved.", "Coordinates of k are in the reciprocal axes of the conventional cell.", "The remaining notes are on the crystal's structure and ground state.", "r²SCAN+rVV10 puts Cu's and Ag's filled d levels too high, so such a compound's gap is typically 0.6 to 1.1 eV too narrow, and can close."], "values": {"r²SCAN_gap_without_the_coupling_eV": 1.39, "r²SCAN_gap_with_the_coupling_eV": 1.3, "valence_top_at": "Γ", "conduction_bottom_at": "near k = (0.14, 0.14, 0.99)", "valence_split_off_energy_eV": 0.19, "valence_spin_splitting_meV": 0, "valence_spin_splitting_coefficient_α_eV_Å": "under 0.05", "conduction_spin_splitting_meV": 56}, "structure": {"cell": {"a": 5.973, "c": 12.214}, "sites": [["Cu", "4c", 0, 0.5, 0], ["Cu", "4e", 0, 0, 0.2327], ["Hf", "2a", 0, 0, 0], ["Te", "8i", 0.2357, 0.2357, 0.3721]], "relaxed_in": "r²SCAN+rVV10", "starting_structure": "a calculated one from the Alexandria database"}, "ground_state": {"method": "r²SCAN+rVV10", "program": "dft", "energy_above_hull_meV_per_atom": 54, "magnetic_order": "none"}, "notes_on_the_results": {"notes": ["Without the coupling, the valence edge at Γ has three levels within 195 meV. With it, the second pair of levels there lies 105 meV lower than the first, and the third 312 meV lower. That fits one threefold level which the crystal field has split, with a split-off energy of 193 meV, though the levels' orbitals weren't examined.", "Without the coupling, the conduction edge isn't a threefold level that lies clear of the other bands, so it gets no split-off energy.", "Spins at the valence edge: the band's two branches lie within 1 meV of each other. Near Γ they have no splitting that is linear in k, or one with a coefficient under 0.05 eV Å. The fit gives about 0.028, which is too small to be resolved here.", "Spins at the conduction edge: the band's two branches lie 56 meV apart. The edge is a valley away from the k-points at which time reversal makes them meet, so it has no linear coefficient. Of such points the band comes nearest to the edge at the zone-boundary point k = (0, 0, 1), 6.7 meV higher, near which its branches part by 2αk, with α of 0.42 eV Å across [0 0 1] and next to nothing along it."]}, "run_times": {"this_property": ["r²SCAN single point, 2 runs (9 atoms): 8 s (75 k-points) and 18 s (200 k-points) on 4 vCPUs (AMD EPYC).", "r²SCAN single point with band energies, 3 runs (9 atoms, 75 k-points): from 11 s (bands at 6 k-points) to 26 s (bands at 49 k-points) on 4 vCPUs (AMD EPYC), summing to 54 s.", "r²SCAN+SOC single point with band energies (9 atoms, 75 k-points, with a search for the band edges over many further k-points): 38 s on 16 vCPUs (AMD EPYC).", "Together these used 15 vCPU-minutes."]}}